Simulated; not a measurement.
{"formula": "MnRhPd14", "space_group": "Amm2", "property": "orbital make-up of the electronic states", "method": {"name": "r²SCAN, with Löwdin's projections of the states", "program": "our DFT code", "known_error": "In our tests on 61 crystals, our DFT code and VASP agreed within 0.05 eV on a centre and 1 point on a share nine times in ten, but another choice of orbitals often changes a share by 10 to 60% of itself, and typically moves a centre by 0.1 eV, or by 0.3 for an early metal's d and 0.7 for a metal's p."}, "notes": ["Our DFT code projects the states on free atoms' orbitals, made orthogonal by Löwdin's method, and our own script averages over energy, so counts and shares are approximate.", "A shell's centre is the mean energy of the middle 80% of its filled states, over all its element's atoms, and its marks are the means around their 10% and 90% points. Its count includes its share of the bonds, so a formally empty shell has one too.", "Energies are from the Fermi level, and states are counted down to −12 eV. A shell may have gaps between its marks, so its centre is a mean and needn't be a level. Weight in a distant band can pull a mark far out, and the centre too.", "Densities of states are of both spins, and are converged to about 5%, except beside narrow peaks and in dips. Those at the Fermi level are averaged over about 0.1 eV, so beside a steep edge they take in its tail.", "The rest of the states lies in shells that aren't named, such as most elements' outer s, or in no orbital, as between the atoms. Most metals' empty p shells aren't projected on, so their neighbours' counts and shares take in part of that weight.", "The remaining notes are on the crystal's structure and ground state.", "A non-collinear magnetic order, of which none was calculated, may be lower.", "r²SCAN can give a metal moments that are too large, or that the real one lacks, and can choose the wrong order."], "caution": "The crystal's structure or ground state is in some doubt; see the notes after the results.", "values": {"filled_shells": {"Mn 3d": {"electrons_per_atom": 5.4, "centre_eV": -2.74, "lower_mark_eV": -4.6, "upper_mark_eV": -0.9}, "Rh 4d": {"electrons_per_atom": 8.2, "centre_eV": -2.42, "lower_mark_eV": -4.8, "upper_mark_eV": -0.4}, "Pd 4d": {"electrons_per_atom": 9.3, "centre_eV": -2.63, "lower_mark_eV": -4.7, "upper_mark_eV": -0.6}}, "states_at_the_fermi_level_per_eV_per_atom": 1.06, "mean_states_per_eV_per_atom_in_ranges_from_the_fermi_level": {"−1.5 to 0 eV": 1.69, "−0.3 to 0 eV": 1.34, "0 to 0.3 eV": 0.89, "0 to 1.5 eV": 0.47}, "shares_at_the_fermi_level_percent": {"Pd 4d": 84, "Rh 4d": 7, "Mn 3d": 1, "the rest": 8}, "states_at_the_fermi_level_per_eV_per_atom_of_its_element": {"Mn 3d": 0.14, "Rh 4d": 1.13, "Pd 4d": 1.02}}, "structure": {"cell": {"a": 9.054, "b": 5.514, "c": 9.563}, "sites": [["Mn", "2a", 0, 0, 0], ["Rh", "2a", 0, 0, 0.4993], ["Pd", "2b", 0.5, 0, 0.1671], ["Pd", "2b", 0.5, 0, 0.6668], ["Pd", "4c", 0.2477, 0, 0.3347], ["Pd", "4c", 0.2486, 0, 0.8347], ["Pd", "4d", 0, 0.2497, 0.2515], ["Pd", "4e", 0.5, 0.2497, 0.9172], ["Pd", "8f", 0.2453, 0.25, 0.0828]], "relaxed_in": "r²SCAN", "starting_structure": "a calculated one from the Alexandria database"}, "ground_state": {"method": "r²SCAN", "program": "our DFT code", "energy_above_hull_meV_per_atom": 32, "magnetic_order": "ferromagnetic"}, "notes_on_the_results": {"notes": ["Within 1.5 eV of the Fermi level the density of states, per eV and atom and averaged over about 0.1 eV, is highest (2.00) at −0.50 eV. Within 1.5 eV of the Fermi level it is lowest (0.25) at +1.05 eV.", "The remaining notes are on the crystal's structure and ground state.", "The ground state leaves out spin–orbit coupling, which is strong on Rh, and can change or remove the moments, and with them the order and any gap."]}, "run_times": {"this_property": ["Our DFT code, r²SCAN single point with density of states (16 atoms, 256 k-points, 1,568-point k-mesh for the density of states, spin-polarised): 4.2 min on 16 vCPUs (AMD EPYC)."]}}